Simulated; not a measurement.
{"formula": "NbW3Mo4", "space_group": "Pmmm", "property": "electric field gradients and quadrupole couplings", "method": {"name": "r²SCAN", "program": "dft", "known_error": "In our tests on 74 crystals, 83 quadrupole couplings of various elements lay typically 10% from the measured ones, and within 25% four times in five, though small ones can be far off."}, "notes": ["The gradients are for atoms at rest. Vzz is the tensor's principal value of largest size. A coupling is the size of eQVzz/h, for the isotope's tabulated quadrupole moment Q (Stone, IAEA, INDC(NDS)-0833, 2021). A site's number counts its element's sites in the structure's order.", "Spin–orbit coupling is left out, which can move the gradients at and beside W. In our tests it moved some heavy elements' by next to nothing, and Bi's in Bi₂Se₃ by over half.", "We haven't compared a gradient at W1 and W2 with measurement, so the known error doesn't cover it."], "caution": "Some of these results are doubtful; see the notes after them.", "structure": {"cell": {"a": 3.175, "b": 4.484, "c": 8.981}, "sites": [["Nb", "1a", 0, 0, 0], ["W", "1c", 0, 0, 0.5], ["W", "2r", 0, 0.5, 0.2517], ["Mo", "1f", 0.5, 0.5, 0], ["Mo", "1h", 0.5, 0.5, 0.5], ["Mo", "2s", 0.5, 0, 0.2546]], "relaxed_in": "r²SCAN", "starting_structure": "a calculated one from the Alexandria database"}, "values": {"sites": {"Nb": {"Vzz_1e21_V_per_m2": -0.36, "asymmetry": 0.57, "Vzz_axis": "along b", "isotope": "93Nb", "quadrupole_coupling_size_MHz": 2.75, "highest_NQR_line_MHz": 0.447}, "W1": {"Vzz_1e21_V_per_m2": -1.82, "asymmetry": 0.28}, "W2": {"Vzz_1e21_V_per_m2": 1.93, "asymmetry": 0.12}, "Mo1": {"Vzz_1e21_V_per_m2": 3.52, "asymmetry": 0.34, "isotope": "95Mo", "quadrupole_coupling_size_MHz": 1.87, "highest_NQR_line_MHz": 0.55}, "Mo2": {"Vzz_1e21_V_per_m2": -1.16, "asymmetry": 0.5, "isotope": "95Mo", "quadrupole_coupling_size_MHz": 0.616, "highest_NQR_line_MHz": 0.177}, "Mo3": {"Vzz_1e21_V_per_m2": 1.66, "asymmetry": 0.92, "isotope": "95Mo", "quadrupole_coupling_size_MHz": 0.883, "highest_NQR_line_MHz": 0.237}}}, "ground_state": {"method": "r²SCAN", "program": "dft", "energy_above_hull_meV_per_atom": 5, "magnetic_order": "none"}, "notes_on_the_results": {"notes": ["At Nb, a coarser mesh of k-points changes the gradient by 10%.", "By Löwdin's projections, Nb's d orbitals hold 4.27 electrons, and dxy + dx²−y² − (dxz + dyz)/2 − dz² is −0.01, with z along the axis of Vzz. These counts move charge from anions to cations, so they compare only between sites with like neighbours, and to about 0.03 electron. A positive imbalance makes Vzz more positive, but uneven p orbitals, which aren't counted, often outweigh it.", "At W1, W2, Mo1, Mo2 and Mo3, a coarser mesh of k-points may change the gradient by up to a quarter, or by 0.04 × 10²¹ V/m² where it is small.", "Where the asymmetry is near 1, Vzz's sign and axis say little."]}, "run_times": {"this_property": ["r²SCAN single point with electric field gradients, 2 runs (8 atoms): 9 s (1,400 k-points) and 21 s (3,136 k-points) on 16 vCPUs (AMD EPYC).", "r²SCAN single point (8 atoms, 704 k-points): 25 s on 4 vCPUs (AMD EPYC).", "Together these used 9.7 vCPU-minutes."]}}